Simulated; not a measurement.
{"film": "Ru", "face": "Ru(0001)", "precursor": "Ru(CH2CHCHCH2)(CO)3", "co_reactants": ["NH3"], "about": "A calculated cycle of thermal atomic layer deposition (ALD), in growth on one face of the film itself, so it says nothing of nucleation on another material. Its values are calculated, and use a measurement only where they say so. The precursor and the process may never have been tried, and volatility wasn't calculated. * marks an adsorbed species, (g) a gas and (s) a solid. Formulas show which atoms are joined, and no multiple bonds.", "caveat": "In rev-vdW-DF2's tests of this slab with Cl, CO and an adatom, a finer k-mesh than the energies' moved an energy of adsorption by up to 0.01 eV (0.5%), a wider cell (where the site was the same) by 0.01 eV (0.6%), and more held layers by 0.07 eV (3.3%), where the percentages are of those energies' mean size.", "series": ["Thermal ALD on Ru(0001) with NH3, in which the metal's precursor changes", "Thermal ALD on Ru(0001) from Ru(CH2CHCHCH2)(CO)3, in which the co-reactant changes", "Thermal ALD from Ru(CH2CHCHCH2)(CO)3 and NH3, in which the film or its face changes"], "conditions": "Ru(CH2CHCHCH2)(CO)3 at 10 Pa for 2 s, then NH3 at 100 Pa for 10 s, each followed by 5 s in vacuum.", "method": {"slab": "The slab was cut from the crystal at rev-vdW-DF2's lattice (a = 2.711, c = 4.276 Å), and is 6.4 Å thick, with its lowest 50% of atoms held.", "dft": "Plane-wave PAW DFT in our DFT code. Each adsorbed fragment and each step was calculated alone on a slab about 11 to 14 Å wide. Learned potentials proposed poses and paths, and rev-vdW-DF2 gave the structures and the adsorbates' harmonic vibrations. r²SCAN+rVV10, optB88-vdW and RPBE are single points on those. optB88-vdW is close kin to rev-vdW-DF2, so their agreement shows little. RPBE has no dispersion, and can leave a molecule unbound on those structures, which acts as a false barrier to its landing, so its kinetics means little for bulky precursors.", "network": "The steps were listed by rule: the loss of each ligand, the scissions of small fragments, chosen transfers of H and of ligands, and the ways to volatile products. A step outside that list may be faster. A metal complex or silane that any of our cycles doses is taken only in the pose in which it lands, even where a step makes it on the face. Some have a form that is lower by 0.2 to about 2 eV, so such a step can be far too slow. A larger ligand breaks down only by the one or two routes that a rough search with the learned potential PET-MAD found easiest, and takes H in one order. That choice matters: for one Ru precursor, adding other cycles' carbon fragments cut the growth 7 to 600 times, and the precursor's own deposition thousands of times.", "rates": "Harmonic transition-state theory, on the adsorbates' own modes less a saddle's lowest, with those under 50 cm⁻¹ raised to that, and ideal gases with their full entropy. There's no tunnelling, and equivalent paths count once. Diffusion and a molecule's landing in its adsorbed state are assumed to have no barrier. An atom joins or leaves a solid, with no barrier, as a bare adatom. On a flat face a lone one usually lies well above the solid, so the last ligand may leave more easily at a real step or island. A metal atom can also do so with one of the face's O, as at a kink, and in a further run with one halogen. Either can give etching, which may or may not be real. Where DFT's layers of a compound film's own elements, or of Al or Zn, gather into islands, atoms also pass straight between those and the solids, which can speed etching as well as growth, though a step's values are a lone adatom's. Other atoms first have to leave theirs.", "simulation": "Our own mean-field rate equations, with 15 sites a nm² and nothing fitted to measurements, ran from the clean face for up to 100 cycles. Residues can go on building up for thousands, so even a growth that isn't marked as still changing may later fall, or stop. By-products never return, one with a metal, Si or B but no C or H leaves no faster than its vapour pressure in that functional allows (where it isn't also a reactant, and the calculated solids and 100 Pa of O2 can make it up; RPBE's is often many powers of ten above the others', and can give false etching), and the face keeps its structure. In a cycle, residues stay on top and block the face, and a solid that their chemical potentials favour is only noted. The precursor was also run by itself, on the steps that all its cycles on this face share, and once more with its metal's carbides, nitrides, oxides and phosphides free to grow and one atomic layer of the film within reach. Any carbon of its own can also become graphite, with no barrier, in a third such run, and in no other. In those three its own O, and its N except on a nitride, are crowded as its other fragments are. No other solid has a surface of its own, so the model can miss the growth of an oxide that ends a real window. The cycles ended sooner only where they repeated exactly, or were very slow to integrate. Any others are marked as still changing if their deposit varied by over 5% plus 0.005 atoms a nm² in the last 30, unless they swing. A swing's mean can depend on the time steps. Bare foreign adatoms that are under 1e-20 a site name no solid, unless the face also holds islands of them, or bare carbon chains.", "crowding": "A fragment's binding weakens as in DFT's layers of it, or of one with the same two or more atoms other than H, and steeply beyond the densest, which a small cell can make too sharp for a large ligand. Any other, and NH3, is raised by the layer's spreading pressure times its van der Waals footprint, and if it's volatile by at most its binding. Any attraction in DFT's layers is left out, unless single atoms gather into islands. A gas with a calculated vapour pressure counts as volatile above 1e-4 Pa, a sharp switch that can itself start or stop the growth. Only this cycle's own layers lend their curves, so another cycle on this face may crowd the same fragment differently. A molecule that may lie on top of the layer takes almost no room, so one that evaporates slowly can pile up past a layer. A metal complex's saddle is raised as its reactants are, and any other by the mean of its two sides. There are no hydrogen bonds between unlike species, so NH3 and H2O are hindered too much. In 5678 of our rev-vdW-DF2 calculations of a fragment or a saddle in a layer of another, made after this rule was chosen, the mean rise was 0.52 eV, and 0.80 eV by this rule, whose mean error was 0.50 eV (77% of the rises' mean size). 40% of those layers were of O, CO, Cl or F, and 75% on pure metals. A full layer can jam, since a step's products need their whole size in it, which can give a false lack of growth. Growth can be very sensitive to those sizes: making one residue 7% smaller cut one cycle's a hundredfold, and giving fragments that differ only in H their own sizes, in place of one, moved some onsets by over 200 K, in several functionals alike. The model also assumes that H crowds only H, that bare metal atoms crowd only each other, that a co-reactant's own O, N, halogen, Si, B, Al or Zn species crowd only each other (but for O beside a halide or oxide precursor), and that all the rest crowd each other. In DFT's layers those groups do crowd each other. The assumption stands in for a real layer's defects and for reactions on top of it, so the groups' amounts can add up to more than a real face holds. One further run has a single group. Where a layer was calculated in two cells, and its lone fragment binds more strongly in the wider one than in the narrower, that gain is left out, as is any smaller repulsion."}, "checks_against_measurements": ["This model missed our pass mark against published processes (70% of each outcome right, and temperatures within 50 K, better than guessing their median and 75% in order). So did an earlier version, whose cases guided its changes. It ran at its own doses, on flat faces, and is fitted to no case, but wasn't built blind to any. Growth counted, self-limited or not, at any temperature that the paper tried, unless one foreign solid stayed favoured. The figures are rev-vdW-DF2's. Its new cases are too few for a pass. Of 6 processes that grew the metal, it grew it in 3, but all of those are just old cases with one more dose. In 6 that grew an oxide or a nitride, it grew no metal, but nothing else either. For 7 precursors, its temperatures of decomposition were a mean 219 K from the published ones (42% of the absolute temperature; +162 K with its sign), or 120 K (23%; +40 K) if their carbon can become graphite, against 85 K for guessing their median. Many of the published ones are only upper bounds, and one is disputed. On the old cases, which are no test of the changes, it grew the metal in 19 of the 24 that did (RPBE in 4, and rev-vdW-DF2 in 2 if every adsorbate crowds every other), and wrongly in 3 of the 11 that didn't. It was off by 78 K (16%; +58 K) in 18 lowest reported temperatures of growth, against 47 K for guessing, and by 267 K (50%; +255 K) in 8 of decomposition, or 126 K (24%; +37 K) with graphite, against 86 K. Temperatures outside 50 to 650 °C count as those ends, and without graphite 9 of the 15 precursors didn't decompose below 650 °C. Most of the processes that grew the metal burn the ligands of Ru, Rh or Ir, and none confirms the model's growth from a chloride, or of a silicide or an aluminide.", "Against the tabulated enthalpies of 26 whole reactions of 12 precursors (halides, carbonyls and RuO₄), for each molecule of precursor, the mean absolute error was 1.57 eV (47% of the mean size) in rev-vdW-DF2, 1.59 (47%) in r²SCAN+rVV10, 1.94 (57%) in optB88-vdW and 1.76 (52%) in RPBE. Every one was too far uphill in every method, so the methods' spread doesn't show this error. VASP repeated three of them in all but RPBE, and was a further 0.05 to 0.36 eV uphill (2% to 13% of the error). In rev-vdW-DF2, 93 differences between them of over 0.3 eV (5.1 on average) were 15% off, and 95% had the right sign. So rev-vdW-DF2 missed our pass mark (0.5 eV and 15%). For 3 that burn two precursors' ligands, the mean absolute error was 5.53 eV (8.9% of the mean size) in rev-vdW-DF2, 4.46 (7.1%) in r²SCAN+rVV10, 5.67 (9.1%) in optB88-vdW and 4.88 (7.8%) in RPBE. So rev-vdW-DF2 missed our pass mark (the same).", "Against 15 barriers of small molecules on Ru, Rh, Ir and NiAl, derived from measurements (three are those of functionals that match molecular beams, one of them RPBE), the mean absolute error was 0.41 eV (46% of the mean size) in rev-vdW-DF2, 0.50 (55%) in r²SCAN+rVV10, 0.35 (39%) in optB88-vdW and 0.16 (18%) in RPBE. On average rev-vdW-DF2 put the 7 from the gas 0.56 eV (77%) too low, the 5 splittings on the surface 0.29 eV (31%) too low and the 3 recombinations 0.28 eV (22%) too high. In rev-vdW-DF2, 29 differences between them of over 0.2 eV (0.87 on average) were 58% off, and 86% had the right sign. So rev-vdW-DF2 missed our pass mark (0.2 eV and 25%, with differences under 50% off and 85% right in sign). RPBE met it. Trends between faces are barely tested. No measured case had a halogen, a precursor or a large ligand, or was on Mo or a silicide.", "Against 9 binding energies of H, O and small molecules on Ru, Rh and Ir, derived from measurements, the mean absolute error was 0.33 eV (29% of the mean size) in rev-vdW-DF2, 0.49 (43%) in r²SCAN+rVV10, 0.33 (29%) in optB88-vdW and 0.29 (25%) in RPBE. In rev-vdW-DF2, all of them were too strong. RPBE's error is mostly that of NH₃ and two alkanes, which it binds too weakly or not at all. In rev-vdW-DF2, 7 differences between them of over 0.2 eV (0.61 on average) were 25% off, and 100% had the right sign. So rev-vdW-DF2 missed our pass mark (0.2 eV and 25%, with differences under 50% off and 85% right in sign). Trends between faces are barely tested. No measured case had a halogen, a precursor or a large ligand, or was on Mo or a compound."], "this_network": {"fragments": 71, "steps": {"with a saddle": 105, "with no saddle on their lowest proposed path": 2, "with an estimated top": 1}, "layers": 17}, "how_steps_are_given": "Each functional's list is the reaction energy and the barrier (electronic, in eV), and log10 of the rate constant per second at 200, 300 and 400 °C. All are for the bare face, and count from reactants that lie apart, so crowding changes them. A rate is the constant times each reactant's coverage, and a landing's is for one site at its dose's pressure. The bonds and the prefactor are rev-vdW-DF2's, and the prefactor goes with the electronic barrier at 300 °C. The lists of fastest steps rank only scissions, chosen transfers and desorption, and not additions or most other reverse steps, which may be faster.", "cycle": {"simulation": "rev-vdW-DF2's at 400 °C", "outcome": "self-limited growth, with solid C favoured", "its last cycle's balance for each Ru atom, to two figures, without traces but with side reactions, which an endless supply of gas can make huge": "Ru(CH2CHCHCH2)(CO)3(g) + 4.3 NH3(g) → Ru(s) + 4 HCN(g) + 3 CO(g) + 7.4 H2(g) + 0.14 N2(g)", "route": "One closed route along that cycle's net flows, for one unit of Ru. Others run beside it, so its net reaction needn't be the balance.", "net": {"reaction": "Ru(CH2CHCHCH2)(CO)3(g) + 4 NH3(g) → Ru(s) + 4 HCN(g) + 3 CO(g) + 7 H2(g)", "electronic energy, and free energy at 200, 300 and 400 °C with each gas at 1 bar, in eV": {"rev-vdW-DF2": [10.84, 3.31, 2.1, 0.88], "r²SCAN+rVV10": [12.02, 4.48, 3.28, 2.06], "optB88-vdW": [10.36, 2.83, 1.62, 0.4], "RPBE": [10.17, 2.64, 1.43, 0.21]}, "agreement": "The functionals agree on the sign at 300 °C, where they differ by up to 1.85 eV, or 88% of its mean size.", "by_other_methods": {"about": "Enthalpy at 298 K, partly from measurement. The gases and the solid's free atoms are in each method, in Gaussians, with rev-vdW-DF2's vibrations. The atoms condense by their elements' measured enthalpies of sublimation (CRC Handbook, 2000), and a compound forms from its elements in rev-vdW-DF2. It has no spin–orbit coupling, whose lowering of a heavy atom would put deposition further downhill. No rate or simulation uses it. Against the tabulated enthalpies of 12 reductions of gaseous halides and oxides by H₂, the mean absolute error was 0.46 eV (20% of the mean size) in ωB97M-V, 0.55 (23%) in ωB97M(2) and 0.35 (15%) in CCSD(T). So ωB97M-V missed our pass mark (0.5 eV and 15%). On the 26 reactions by which the slabs' methods were checked, the mean absolute error was 0.72 eV (21% of the mean size) in ωB97M-V, 0.85 (25%) in ωB97M(2) and 0.32 (9.4%) in CCSD(T). On the 3 that burn ligands, the mean absolute error was 1.68 eV (2.7% of the mean size) in ωB97M-V, 1.68 (2.7%) in ωB97M(2) and 0.32 (2.1%) in CCSD(T) (on the 1 that gave a value). No scored case had Rh or Ir.", "enthalpy_at_25_°C_eV": {"CCSD(T)": 7.98, "ωB97M-V": 8.05, "ωB97M(2)": 8.61}}}, "doses": [{"dose": "Ru(CH2CHCHCH2)(CO)3", "sum": "Ru(CH2CHCHCH2)(CO)3(g) + 1/2 C* → Ru(s) + 3/2 CCHC* + 3 CO(g) + 9/4 H2(g)", "steps": [{"step": "Ru(CH2CHCHCH2)(CO)3(g) → Ru(CH2CHCHCH2)(CO)3*", "rev-vdW-DF2": [-4.23, 0.0, 3.7, 3.7, 3.6], "r²SCAN+rVV10": [-4.88, 0.0, 3.7, 3.7, 3.6], "optB88-vdW": [-4.0, 0.0, 3.7, 3.7, 3.6], "RPBE": [-1.61, 0.0, 3.7, 3.7, 3.6]}, {"step": "Ru(CH2CHCHCH2)(CO)3* → Ru(CH2CHCHCH)(CO)3* + H*", "rev-vdW-DF2": [-0.32, 0.29, 11.2, 11.6, 11.8], "r²SCAN+rVV10": [-0.36, 0.3, 11.1, 11.5, 11.8], "optB88-vdW": [-0.26, 0.34, 10.7, 11.1, 11.4], "RPBE": [-0.28, 0.33, 10.8, 11.3, 11.6], "bonds_at_the_saddle": "C–H 1.58 Å", "log10_prefactor": 14.1}, {"step": "Ru(CH2CHCHCH)(CO)3* → Ru(CO)3* + CH2CHCHCH*", "rev-vdW-DF2": [-0.12, 0.56, 7.6, 8.8, 9.6], "r²SCAN+rVV10": [-0.13, 0.67, 6.5, 7.8, 8.7], "optB88-vdW": [-0.06, 0.49, 8.3, 9.4, 10.1], "RPBE": [-0.17, 0.18, 11.7, 12.1, 12.4], "bonds_at_the_saddle": "Ru–C 2.83 Å", "log10_prefactor": 13.7}, {"step": "Ru(CO)3* → Ru(CO)2* + CO*", "note": "Its top isn't a converged saddle, but is held where a learned potential's was.", "rev-vdW-DF2": [-0.11, 0.21, 11.0, 11.3, 11.6], "r²SCAN+rVV10": [-0.18, 0.24, 10.7, 11.1, 11.4], "optB88-vdW": [-0.08, 0.23, 10.8, 11.2, 11.5], "RPBE": [-0.05, 0.26, 10.4, 10.9, 11.2], "log10_prefactor": 13.2}, {"step": "CH2CHCHCH* → CHCHCHCH* + H*", "rev-vdW-DF2": [-0.45, 0.32, 10.6, 10.9, 11.2], "r²SCAN+rVV10": [-0.52, 0.28, 11.0, 11.2, 11.4], "optB88-vdW": [-0.28, 0.48, 8.9, 9.5, 10.0], "RPBE": [-0.29, 0.47, 9.0, 9.6, 10.0], "bonds_at_the_saddle": "C–H 1.46 Å", "log10_prefactor": 13.7}, {"step": "Ru(CO)2* → Ru(CO)* + CO*", "rev-vdW-DF2": [0.18, 0.41, 9.1, 9.9, 10.5], "r²SCAN+rVV10": [0.25, 0.51, 8.0, 9.0, 9.7], "optB88-vdW": [0.07, 0.33, 10.0, 10.6, 11.1], "RPBE": [-0.23, 0.13, 12.1, 12.4, 12.6], "bonds_at_the_saddle": "Ru–O 3.27 Å", "log10_prefactor": 13.5}, {"step": "CHCHCHCH* → CHCHCHC* + H*", "rev-vdW-DF2": [-0.36, 0.24, 11.6, 11.9, 12.1], "r²SCAN+rVV10": [-0.41, 0.23, 11.7, 12.0, 12.2], "optB88-vdW": [-0.34, 0.26, 11.3, 11.7, 11.9], "RPBE": [-0.34, 0.25, 11.4, 11.8, 12.0], "bonds_at_the_saddle": "C–H 1.58 Å", "log10_prefactor": 14.0}, {"step": "CHCHCHC* → CHCHC* + CH*", "rev-vdW-DF2": [-0.01, 0.83, 4.5, 6.0, 7.0], "r²SCAN+rVV10": [-0.1, 0.87, 4.0, 5.6, 6.7], "optB88-vdW": [-0.03, 0.85, 4.3, 5.8, 6.9], "RPBE": [0.0, 0.84, 4.3, 5.9, 7.0], "bonds_at_the_saddle": "C–C 1.91 Å", "log10_prefactor": 13.3}, {"step": "CHCHC* → CCHC* + H*", "rev-vdW-DF2": [0.09, 0.65, 7.6, 8.6, 9.3], "r²SCAN+rVV10": [0.06, 0.66, 7.5, 8.5, 9.2], "optB88-vdW": [0.17, 0.73, 6.7, 7.9, 8.7], "RPBE": [0.14, 0.7, 7.0, 8.1, 8.9], "bonds_at_the_saddle": "C–H 1.67 Å", "log10_prefactor": 14.3}, {"step": "Ru(CO)* → Ru* + CO*", "rev-vdW-DF2": [-0.19, 0.27, 10.0, 10.5, 10.9], "r²SCAN+rVV10": [-0.21, 0.27, 9.9, 10.5, 10.8], "optB88-vdW": [-0.22, 0.26, 10.1, 10.5, 10.9], "RPBE": [-0.22, 0.31, 9.6, 10.2, 10.6], "bonds_at_the_saddle": "Ru–C 2.84 Å", "log10_prefactor": 12.9}, {"step": "CO* → CO(g)", "times": "3", "rev-vdW-DF2": [2.03, 2.03, -5.3, -1.7, 0.8], "r²SCAN+rVV10": [2.22, 2.22, -7.3, -3.4, -0.6], "optB88-vdW": [1.99, 1.99, -4.8, -1.3, 1.1], "RPBE": [1.65, 1.65, -1.2, 1.7, 3.7], "log10_prefactor": 16.2}, {"step": "2 CH* → C2H2*", "times": "1/2", "rev-vdW-DF2": [0.42, 1.22, -0.2, 2.1, 3.7], "r²SCAN+rVV10": [0.53, 1.34, -1.6, 1.0, 2.7], "optB88-vdW": [0.45, 1.23, -0.4, 2.0, 3.6], "RPBE": [0.38, 1.17, 0.3, 2.5, 4.1], "bonds_at_the_saddle": "C–C 2.09 Å", "log10_prefactor": 12.8}, {"step": "C2H2* → CHC* + H*", "times": "1/2", "rev-vdW-DF2": [-0.07, 0.68, 7.3, 8.3, 9.1], "r²SCAN+rVV10": [-0.15, 0.65, 7.6, 8.6, 9.4], "optB88-vdW": [-0.02, 0.73, 6.7, 7.9, 8.8], "RPBE": [-0.01, 0.74, 6.6, 7.8, 8.7], "bonds_at_the_saddle": "C–H 1.59 Å", "log10_prefactor": 14.3}, {"step": "CHC* + C* → CCHC*", "times": "1/2", "rev-vdW-DF2": [0.33, 1.23, 0.0, 2.3, 3.9], "r²SCAN+rVV10": [0.47, 1.34, -1.1, 1.4, 3.1], "optB88-vdW": [0.3, 1.25, -0.1, 2.2, 3.8], "RPBE": [0.27, 1.23, 0.1, 2.3, 3.9], "bonds_at_the_saddle": "C–C 1.90 Å", "log10_prefactor": 13.1}, {"step": "2 H* → H2*, with no saddle by assumption", "times": "9/4", "note": "Many starts of H2* fell apart as they relaxed on the learned potential PET-MAD, so the simulation lets it split and rejoin with no saddle, beside any path that has one. DFT didn't test that.", "reaction_energy_eV": {"rev-vdW-DF2": 0.71, "r²SCAN+rVV10": 0.77, "optB88-vdW": 0.67, "RPBE": 0.66}}, {"step": "H2* → H2(g)", "times": "9/4", "rev-vdW-DF2": [0.52, 0.52, 9.1, 9.9, 10.5], "r²SCAN+rVV10": [0.69, 0.69, 7.3, 8.5, 9.3], "optB88-vdW": [0.44, 0.44, 9.9, 10.6, 11.1], "RPBE": [0.28, 0.28, 11.6, 12.0, 12.3], "log10_prefactor": 14.5}, {"step": "Ru* → Ru(s)", "reaction_energy_eV": {"rev-vdW-DF2": -1.34, "r²SCAN+rVV10": -1.37, "optB88-vdW": -1.26, "RPBE": -1.24}}]}, {"dose": "NH3", "sum": "3/2 CCHC* + 4 NH3(g) → 4 HCN(g) + 19/4 H2(g) + 1/2 C*", "steps": [{"step": "CCHC* → CHC* + C*", "times": "3/2", "rev-vdW-DF2": [-0.33, 0.91, 4.3, 5.9, 7.1], "r²SCAN+rVV10": [-0.47, 0.86, 4.7, 6.3, 7.4], "optB88-vdW": [-0.3, 0.95, 3.9, 5.6, 6.8], "RPBE": [-0.27, 0.96, 3.7, 5.5, 6.7], "bonds_at_the_saddle": "C–C 1.90 Å", "log10_prefactor": 13.9}, {"step": "NH3(g) → NH3*", "times": "4", "rev-vdW-DF2": [-1.19, 0.0, 5.3, 5.2, 5.2], "r²SCAN+rVV10": [-1.3, 0.0, 5.3, 5.2, 5.2], "optB88-vdW": [-1.17, 0.0, 5.3, 5.2, 5.2], "RPBE": [-0.64, 0.0, 5.3, 5.2, 5.2]}, {"step": "CHC* → CH* + C*", "times": "3/2", "rev-vdW-DF2": [-0.3, 1.04, 2.1, 3.9, 5.3], "r²SCAN+rVV10": [-0.41, 1.07, 1.8, 3.7, 5.1], "optB88-vdW": [-0.32, 1.03, 2.2, 4.0, 5.4], "RPBE": [-0.26, 1.05, 2.0, 3.9, 5.2], "bonds_at_the_saddle": "C–C 2.12 Å", "log10_prefactor": 13.1}, {"step": "CH* → C* + H*", "times": "3/2", "rev-vdW-DF2": [0.05, 0.84, 5.2, 6.6, 7.6], "r²SCAN+rVV10": [-0.04, 0.82, 5.4, 6.8, 7.8], "optB88-vdW": [0.11, 0.9, 4.6, 6.1, 7.2], "RPBE": [0.12, 0.9, 4.7, 6.2, 7.2], "bonds_at_the_saddle": "C–H 1.62 Å", "log10_prefactor": 14.1}, {"step": "NH3* + N* → NH2* + NH*", "times": "4", "rev-vdW-DF2": [0.0, 1.21, 0.8, 2.8, 4.2], "r²SCAN+rVV10": [0.01, 1.29, 0.1, 2.2, 3.6], "optB88-vdW": [0.01, 1.22, 0.8, 2.8, 4.2], "RPBE": [0.14, 1.29, 0.0, 2.1, 3.6], "bonds_at_the_saddle": "N–H 1.17 Å, N–H 1.58 Å", "log10_prefactor": 13.5}, {"step": "NH2* → NH* + H*", "times": "4", "rev-vdW-DF2": [-0.68, 0.69, 7.2, 8.2, 9.0], "r²SCAN+rVV10": [-0.77, 0.69, 7.2, 8.2, 9.0], "optB88-vdW": [-0.62, 0.75, 6.6, 7.7, 8.5], "RPBE": [-0.55, 0.79, 6.1, 7.3, 8.2], "bonds_at_the_saddle": "N–H 1.36 Å", "log10_prefactor": 14.3}, {"step": "NH* → H* + N*", "times": "8", "rev-vdW-DF2": [-0.18, 1.07, 3.3, 5.1, 6.3], "r²SCAN+rVV10": [-0.25, 1.1, 3.0, 4.8, 6.1], "optB88-vdW": [-0.13, 1.12, 2.9, 4.7, 6.0], "RPBE": [-0.15, 1.09, 3.2, 5.0, 6.2], "bonds_at_the_saddle": "N–H 1.44 Å", "log10_prefactor": 14.5}, {"step": "C* + N* → CN*", "times": "4", "rev-vdW-DF2": [0.95, 2.32, -10.8, -6.6, -3.6], "r²SCAN+rVV10": [1.06, 2.52, -13.0, -8.4, -5.1], "optB88-vdW": [0.9, 2.32, -10.9, -6.6, -3.6], "RPBE": [0.79, 2.24, -10.0, -5.8, -2.9], "bonds_at_the_saddle": "C–N 1.90 Å", "log10_prefactor": 13.8}, {"step": "CN* + H* → HCN*", "times": "4", "rev-vdW-DF2": [0.1, 0.85, 4.3, 5.9, 7.0], "r²SCAN+rVV10": [0.2, 0.9, 3.7, 5.4, 6.6], "optB88-vdW": [0.11, 0.86, 4.2, 5.8, 6.9], "RPBE": [0.16, 0.84, 4.4, 6.0, 7.1], "bonds_at_the_saddle": "C–H 1.47 Å", "log10_prefactor": 13.4}, {"step": "HCN* → HCN(g)", "times": "4", "rev-vdW-DF2": [2.05, 2.05, -4.6, -0.9, 1.7], "r²SCAN+rVV10": [2.3, 2.3, -7.3, -3.1, -0.2], "optB88-vdW": [1.86, 1.86, -2.7, 0.7, 3.1], "RPBE": [1.21, 1.21, 4.3, 6.4, 8.0], "log10_prefactor": 17.1}, {"step": "2 H* → H2*, with no saddle by assumption", "times": "19/4", "values": "as above"}, {"step": "H2* → H2(g)", "times": "19/4", "values": "as above"}]}]}, "competing_reactions": {"fastest_steps_of_each_reactant_and_ligand": {"Ru(CH2CHCHCH2)(CO)3*": [{"step": "Ru(CH2CHCHCH2)(CO)3* → Ru(CH2CHCHCH)(CO)3* + H*", "values": "as above"}, {"step": "Ru(CH2CHCHCH2)(CO)3* → Ru(CO)3* + CH2CHCHCH2*", "rev-vdW-DF2": [-0.12, 0.32, 9.9, 10.5, 10.9], "r²SCAN+rVV10": [-0.14, 0.38, 9.2, 10.0, 10.5], "optB88-vdW": [-0.05, 0.28, 10.3, 10.8, 11.2], "RPBE": [-0.18, 0.3, 10.1, 10.6, 11.0], "bonds_at_the_saddle": "Ru–C 2.33 Å", "log10_prefactor": 13.3}, {"step": "Ru(CH2CHCHCH2)(CO)3* → Ru(CH2CHCHCH2)(CO)2* + CO*", "rev-vdW-DF2": [0.14, 0.7, 6.7, 8.0, 8.9], "r²SCAN+rVV10": [0.19, 0.76, 6.1, 7.5, 8.5], "optB88-vdW": [0.03, 0.7, 6.7, 8.0, 8.9], "RPBE": [-0.37, 0.67, 7.0, 8.2, 9.1], "bonds_at_the_saddle": "Ru–C 2.83 Å", "log10_prefactor": 14.2}, {"step": "Ru(CH2CHCHCH2)(CO)3* → Ru(CH2CHCHCH2)(CO)3(g)", "rev-vdW-DF2": [4.23, 4.23, -26.1, -18.2, -12.6], "r²SCAN+rVV10": [4.88, 4.88, -33.1, -23.9, -17.5], "optB88-vdW": [4.0, 4.0, -23.8, -16.2, -10.9], "RPBE": [1.61, 1.61, 1.8, 4.8, 7.0], "log10_prefactor": 19.0}], "NH3*": [{"step": "NH3* → NH3(g)", "rev-vdW-DF2": [1.19, 1.19, 3.7, 5.6, 7.0], "r²SCAN+rVV10": [1.3, 1.3, 2.4, 4.6, 6.1], "optB88-vdW": [1.17, 1.17, 3.9, 5.8, 7.2], "RPBE": [0.64, 0.64, 9.5, 10.4, 11.1], "log10_prefactor": 16.1}, {"step": "NH3* + O* → NH2* + OH*", "rev-vdW-DF2": [0.55, 1.15, 1.0, 3.0, 4.4], "r²SCAN+rVV10": [0.57, 1.22, 0.3, 2.4, 3.9], "optB88-vdW": [0.58, 1.14, 1.1, 3.1, 4.5], "RPBE": [0.66, 1.13, 1.2, 3.2, 4.6], "bonds_at_the_saddle": "N–H 2.07 Å, H–O 0.99 Å", "log10_prefactor": 13.1}, {"step": "NH3* → NH2* + H*", "rev-vdW-DF2": [-0.18, 1.21, 1.0, 3.0, 4.4], "r²SCAN+rVV10": [-0.24, 1.24, 0.7, 2.8, 4.2], "optB88-vdW": [-0.12, 1.27, 0.4, 2.5, 3.9], "RPBE": [-0.01, 1.36, -0.6, 1.7, 3.2], "bonds_at_the_saddle": "N–H 1.42 Å", "log10_prefactor": 13.7}], "CH2CHCHCH2*": [{"step": "CH2CHCHCH2* → CH2CHCHCH* + H*", "rev-vdW-DF2": [-0.31, 0.34, 10.3, 10.8, 11.1], "r²SCAN+rVV10": [-0.34, 0.34, 10.3, 10.7, 11.1], "optB88-vdW": [-0.27, 0.37, 9.9, 10.5, 10.9], "RPBE": [-0.28, 0.36, 10.0, 10.6, 11.0], "bonds_at_the_saddle": "C–H 1.56 Å", "log10_prefactor": 13.7}, {"step": "CH2CHCHCH2* → CH2CHCHCH2(g)", "rev-vdW-DF2": [2.5, 2.5, -8.7, -4.0, -0.8], "r²SCAN+rVV10": [2.91, 2.91, -13.0, -7.6, -3.8], "optB88-vdW": [2.27, 2.27, -6.2, -2.0, 1.0], "RPBE": [1.01, 1.01, 7.2, 9.1, 10.4], "log10_prefactor": 18.0}], "CO*": [{"step": "CO* → CO(g)", "values": "as above"}, {"step": "CO* → C* + O*", "rev-vdW-DF2": [-0.25, 2.03, -8.7, -5.1, -2.5], "r²SCAN+rVV10": [-0.44, 2.07, -9.1, -5.4, -2.8], "optB88-vdW": [-0.18, 2.13, -9.8, -5.9, -3.2], "RPBE": [0.21, 2.42, -12.9, -8.5, -5.4], "bonds_at_the_saddle": "C–O 1.77 Å", "log10_prefactor": 12.8}]}, "the_precursor_alone": {"about": "One dose and purge of the precursor on the clean face at 400 °C, in rev-vdW-DF2's simulation.", "gases_given_off_less_taken_up_per_nm2": {"CO(g)": 12, "H2(g)": 9.3, "Ru(CH2CHCHCH2)(CO)3(g)": -4.0, "CH2CHCHCH2(g)": 0.0082}, "left_on_each_nm2": {"CCHC*": 5.3}, "one_of_its_routes": "Ru(CH2CHCHCH2)(CO)3(g) → Ru(s) + 4/3 CCHC* + 3 CO(g) + 7/3 H2(g)", "steps": [{"step": "Ru(CH2CHCHCH2)(CO)3(g) → Ru(CH2CHCHCH2)(CO)3*", "values": "as above"}, {"step": "Ru(CH2CHCHCH2)(CO)3* → Ru(CH2CHCHCH)(CO)3* + H*", "values": "as above"}, {"step": "Ru(CH2CHCHCH)(CO)3* → Ru(CO)3* + CH2CHCHCH*", "values": "as above"}, {"step": "Ru(CO)3* → Ru(CO)2* + CO*", "values": "as above"}, {"step": "CH2CHCHCH* → CHCHCHCH* + H*", "values": "as above"}, {"step": "Ru(CO)2* → Ru(CO)* + CO*", "values": "as above"}, {"step": "CHCHCHCH* → CHCHCHC* + H*", "values": "as above"}, {"step": "CHCHCHC* → CHCHC* + CH*", "values": "as above"}, {"step": "CHCHC* → CCHC* + H*", "values": "as above"}, {"step": "Ru(CO)* → Ru* + CO*", "values": "as above"}, {"step": "CO* → CO(g)", "times": "3", "values": "as above"}, {"step": "CH* → C* + H*", "times": "1/3", "values": "as above"}, {"step": "2 CH* → C2H2*", "times": "1/3", "values": "as above"}, {"step": "C2H2* → CHC* + H*", "times": "1/3", "values": "as above"}, {"step": "CHC* + C* → CCHC*", "times": "1/3", "values": "as above"}, {"step": "2 H* → H2*, with no saddle by assumption", "times": "7/3", "values": "as above"}, {"step": "H2* → H2(g)", "times": "7/3", "values": "as above"}, {"step": "Ru* → Ru(s)", "values": "as above"}]}, "by_thermodynamics": {"about": "Each reactant's most favourable overall reaction by itself or with the film, whatever its rate, among the calculated solids and this network's gases, by rev-vdW-DF2's free energy at 300 °C.", "Ru(CH2CHCHCH2)(CO)3": {"reaction": "Ru(CH2CHCHCH2)(CO)3(g) → Ru(s) + 4 C(s) + 3/2 CO2(g) + 3/2 CH4(g)", "electronic energy, and free energy at 200, 300 and 400 °C with each gas at 1 bar, in eV": {"rev-vdW-DF2": [-3.34, -4.27, -4.46, -4.63], "r²SCAN+rVV10": [-3.41, -4.34, -4.52, -4.7], "optB88-vdW": [-3.26, -4.19, -4.38, -4.55], "RPBE": [-2.63, -3.57, -3.75, -3.92]}, "agreement": "The functionals agree on the sign at 300 °C, where they differ by up to 0.77 eV, or 18% of its mean size."}, "NH3": {"reaction": "NH3(g) → 3/2 H2(g) + 1/2 N2(g)", "electronic energy, and free energy at 200, 300 and 400 °C with each gas at 1 bar, in eV": {"rev-vdW-DF2": [0.84, -0.01, -0.12, -0.24], "r²SCAN+rVV10": [0.99, 0.14, 0.03, -0.09], "optB88-vdW": [0.77, -0.08, -0.19, -0.31], "RPBE": [0.8, -0.05, -0.16, -0.28]}, "agreement": "The functionals disagree on the sign at 300 °C, where they differ by up to 0.22 eV, or 176% of its mean size."}}, "decomposition_in_the_gas": {"method": "Single points in Gaussian bases in our DFT code, on PBE0-D3(BJ) structures, for the single steps that a search with the learned potential OrbMol-v2 found likeliest. Saddles have transition-state theory's rates, and bonds that break without one a ceiling, from rejoining at every collision. The rates are for 10 Pa of the vapour in 100 Pa of N2, and are forward ones alone, so less is lost where the products rejoin. Surfaces, chains and routes of several steps aren't counted, and can be far faster. Against 5 measured rates of silanes' and aluminium alkyls' eliminations at high pressure, the rates were off by a mean factor of 18.1 in ωB97M-V, 19.8 in PBE0-D3(BJ) and 86.0 in r²SCAN-D4. As free-energy barriers, in ωB97M-V, 8 differences between them of over 0.2 eV (0.68 on average) were 29% off, and 100% had the right sign. So ωB97M-V missed our pass mark (tenfold, with differences under 50% off and 85% right in sign). No transition metal's rate was checked, nor the slowing at low pressure. These rates aren't in the simulation.", "Ru(CH2CHCHCH2)(CO)3": {"fastest_at_400_°C": "Ru(CH2CHCHCH2)(CO)3 → Ru(CH2CHCHCH2)(CO)2 + CO", "log10 of a ceiling on the calculated channels' forward rate per second at 200, 300 and 400 °C": {"ωB97M-V": [0.9, 3.8, 5.4], "PBE0-D3(BJ)": [-1.2, 2.2, 4.4], "r²SCAN-D4": [-1.7, 1.8, 4.2], "ωB97M(2)": [-0.8, 2.5, 4.7], "CCSD(T)": [0.4, 3.5, 5.2]}}, "NH3": {"fastest_at_400_°C": "NH3 → NH2 + H", "log10 of a ceiling on the calculated channels' forward rate per second at 200, 300 and 400 °C": {"ωB97M-V": [-38.2, -29.6, -23.6], "PBE0-D3(BJ)": [-36.8, -28.6, -22.7], "r²SCAN-D4": [-36.3, -28.1, -22.3], "ωB97M(2)": [-38.4, -29.8, -23.8], "CCSD(T)": [-37.9, -29.4, -23.5]}}}}, "simulated_growth": {"about": "Simulated every 25 °C. Growth is the metal's atoms a nm² in the last cycle, and counts from 0.15. It's unlimited, as in chemical vapour deposition, if it's over 30 or if a dose of the precursor by itself still deposits over a quarter as much after 200 to 1,900 s of it, on the shared steps, which lack any traps or routes that this cycle's add. That deposit may then still be changing, by tenfold or more. What one reactant deposits otherwise is named at about that share, and etching is a net loss of the metal. Such rates assume an endless supply of gas. Self-limited growth needn't be saturated, since the cycle may clear the residues that stop a reactant by itself. A window is where growth is self-limited, the metal's share of the deposit is within 9 at.% of the film's, the precursor doesn't go on depositing with its residues, and no foreign solid is named. One is named only if it's favoured at the end of every dose (in unlimited growth, of the precursor's), among the elements and the incomplete set of compounds, nearly all binary, that were calculated. The face also has to hold over one atom a nm² of each of its foreign elements, even if only in whole ligands, so a solid may be favoured within a window too. Of several, the one that gains most for each of its atoms is named, though another may be more stable. All four functionals put every checked deposition from a halide, a carbonyl or RuO4 too far uphill, by about half of its enthalpy's mean size, so a lack of growth, or etching, may be false even where they agree.", "doubt": "As the precursor lands, a ligand already lets go of much of its hold on the metal, so its binding includes that, and its first barriers aren't those of the whole molecule. Whether a search finds such a form is partly chance, and can make similar precursors' binding differ by over 2 eV. The precursor's carbon has no sink in the model's main runs, so any that stays shuts the face, and limits the growth by assumption. A lack of deposition by the precursor alone, or a window's upper end, is therefore no sign that it's stable. In the other limit, if its carbon can also become graphite with no barrier, which may be too easy, the precursor alone first goes on depositing at 250 °C in rev-vdW-DF2. Only bare C atoms and chains become graphite, so any other fragments can jam the face, and delay that by over 100 K.", "rev-vdW-DF2": {"outcomes": {"50 to 375 °C": "no growth of Ru, with solid C favoured", "400 °C": "self-limited growth, with solid C favoured", "425 to 650 °C": "self-limited growth"}, "°C": [100, 150, 200, 250, 300, 350, 400], "Ru in a cycle": [0, 0, 0, 0, 0, 0, 2.3], "Ru from the precursor alone, with no sink for its carbon": [0, 0, 0, 0, 0, 0, 0], "Ru from the precursor alone, if its residues can form solids, and its carbon graphite, with no barrier": [0.025, 0, 0, 5.3, 5.7, 14, 120], "C left in broken ligands by its first dose": [8.1, 15, 16, 16, 16, 16, 16], "at_375_°C_where_the_cycles_give_no_growth": {"left_on_each_nm2": {"N*": 7.0, "CCHC*": 5.1, "C2*": 0.14, "CN*": 0.068}, "most_limiting_step": "C* + N* → CN*, in the dose and purge of NH3. Its barrier on the bare face is 2.32 eV. Made ten times faster both ways, it raises the growth a few cycles later from 0.071 to 4, the most of 25 tried that pile up no residue. Over the last 20 of 200 more cycles the mean growth is 4 with that haste, and 0.071 without."}}, "r²SCAN+rVV10": {"outcomes": {"50 to 400 °C": "no growth of Ru, with solid C favoured", "425 °C": "self-limited growth, with solid C favoured", "450 to 650 °C": "self-limited growth"}, "°C": [100, 150, 200, 250, 300, 350, 400], "Ru in a cycle": [0, 0, 0, 0, 0, 0, 0], "Ru from the precursor alone, with no sink for its carbon": [0.024, 0, 0, 0, 0, 0, 0], "Ru from the precursor alone, if its residues can form solids, and its carbon graphite, with no barrier": [0.024, 0, 0, 5.3, 5.4, 7.7, 42], "C left in broken ligands by its first dose": [7.7, 11, 16, 16, 16, 16, 16], "at_400_°C_where_the_cycles_give_no_growth": {"left_on_each_nm2": {"N*": 7.5, "CCHC*": 5.3}, "most_limiting_step": "C* + N* → CN*, in the dose and purge of NH3. Its barrier on the bare face is 2.52 eV. Made ten times faster both ways, it raises the growth a few cycles later from 0.0043 to 1.3, the most of 24 tried that pile up no residue. Over the last 20 of 200 more cycles the mean growth is 1.3 with that haste, and 0.0043 without."}}, "optB88-vdW": {"outcomes": {"50 to 350 °C": "no growth of Ru, with solid C favoured", "375 to 400 °C": "self-limited growth, with solid C favoured", "425 to 600 °C": "self-limited growth", "625 to 650 °C": "self-limited growth; the precursor by itself deposits more if its residues can form RuC (which is unstable to its elements at 300 °C, and so stands for an impure film)"}, "°C": [100, 150, 200, 250, 300, 350, 400], "Ru in a cycle": [0, 0, 0, 0, 0, 0.0061, 2.9], "Ru from the precursor alone, with no sink for its carbon": [0, 0, 0, 0, 0, 0, 0], "Ru from the precursor alone, if its residues can form solids, and its carbon graphite, with no barrier": [0, 0.007, 0, 5.1, 5.5, 10, 80], "C left in broken ligands by its first dose": [8.6, 15, 15, 16, 16, 16, 16], "at_350_°C_where_the_cycles_give_no_growth": {"left_on_each_nm2": {"N*": 7.3, "CCHC*": 5.3}, "most_limiting_step": "C* + N* → CN*, in the dose and purge of NH3. Its barrier on the bare face is 2.32 eV. Made ten times faster both ways, it raises the growth a few cycles later from 0.0061 to 0.42, the most of 26 tried that pile up no residue. Over the last 20 of 200 more cycles the mean growth is 0.41 with that haste, and 0.0061 without."}}, "RPBE": {"outcomes": {"50 to 475 °C": "no growth of Ru, with solid C favoured", "500 to 625 °C": "self-limited growth, with solid C favoured", "650 °C": "self-limited growth"}, "°C": [100, 150, 200, 250, 300, 350, 400], "Ru in a cycle": [0, 0, 0, 0, 0, 0, 0], "Ru from the precursor alone, with no sink for its carbon": [0, 0, 0.007, 0, 0, 0, 0], "Ru from the precursor alone, if its residues can form solids, and its carbon graphite, with no barrier": [0, 0, 1.3, 5.3, 68, 990, 8400], "still_changing_in_the_last_cycle": "400 °C", "C left in broken ligands by its first dose": [12, 12, 12, 13, 16, 16, 15], "at_400_°C_where_the_cycles_give_no_growth": {"left_on_each_nm2": {"CCHC*": 5.1, "N*": 3.9, "C*": 0.095, "C2*": 0.067}, "most_limiting_step": "C2H2* → C2H2(g), in the dose and purge of NH3. Its barrier on the bare face is 2.42 eV. Made ten times faster both ways, it raises the growth a few cycles later from 0.0047 to 0.02, the most of 18 tried that pile up no residue. Over the last 20 of 200 more cycles the mean growth is 0.02 with that haste, and 0.0085 without."}}, "rev-vdW-DF2, if every adsorbate crowds every other": {"50 to 575 °C": "no growth of Ru, with solid C favoured", "600 °C": "no growth of Ru, with solid C favoured; the precursor by itself deposits more if its residues can form RuC (which is unstable to its elements at 300 °C, and so stands for an impure film)", "625 to 650 °C": "unlimited growth, with solid C favoured; the precursor by itself deposits more if its residues can form RuC (which is unstable to its elements at 300 °C, and so stands for an impure film)"}}, "one_simulated_cycle": {"about": "Cycle 5 of rev-vdW-DF2's simulation at 400 °C, on each nm². Only the largest amounts are given.", "doses": [{"dose": "Ru(CH2CHCHCH2)(CO)3", "gases_given_off_less_taken_up": {"CO(g)": 6.9, "H2(g)": 4.3, "Ru(CH2CHCHCH2)(CO)3(g)": -2.3, "HCN(g)": 0.92, "CH2CHCHCH2(g)": 0.0068}, "left_after_its_purge": {"CCHC*": 5.3, "N*": 4.7}}, {"dose": "NH3", "gases_given_off_less_taken_up": {"H2(g)": 13, "NH3(g)": -9.9, "HCN(g)": 8.3, "N2(g)": 0.33}, "left_after_its_purge": {"N*": 4.7, "C*": 2.1, "CCHC*": 1.1, "CN*": 0.92, "C2*": 0.69}}]}, "simulated_window_up_to_400_°C": {"rev-vdW-DF2": "none", "r²SCAN+rVV10": "none", "optB88-vdW": "none", "RPBE": "none", "agreement": "No functional has one.", "rev-vdW-DF2, if every adsorbate crowds every other": "none", "self-limited growth, without the window's other conditions": {"rev-vdW-DF2": "400 °C", "r²SCAN+rVV10": "none", "optB88-vdW": "375 to 400 °C", "RPBE": "none"}}}